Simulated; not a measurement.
{"formula": "PrNi2Ge2", "space_group": "I4/mmm", "property": "surface energy and work function", "of": {"face": "(1 0 1)", "termination": "half a plane of Pr, with Ni at 0.95 Å beneath it as cut"}, "method": {"name": "r²SCAN on a slab", "program": "our DFT code", "known_error": "In our r²SCAN tests, work functions were 0.2 eV too low on average and up to 0.7 (37 faces of 16 crystals), and five elements' mean surface energies within 21% of measurement; compounds' are untested."}, "notes": ["The slab has no spin, so any moment that Ni would take up at the face is left out.", "The surface stress is rough: in our test on one face of a metal, it went from 0.8 to 1.9 N/m with the mesh and the thickness.", "The cut leaves half of one plane on each side, and a face that ends in a whole plane can have very different values.", "The cut breaks 18.1 Pr–Ge (3.21 Å), 18.1 Pr–Ni (3.22 Å) and 9.0 Ni–Ge (2.36 Å) bonds per nm², for the two new faces together.", "The slab is bare and stoichiometric. A learned potential (PET-OMat) chose its cut and starting positions, from which r²SCAN relaxed it. A reconstruction may have been missed, and no other thickness was tried.", "The remaining notes are on the crystal's structure and ground state.", "Pr is calculated as trivalent, with its 4f electrons held in the core, so their moment and levels are left out. Its PAW file is pslibrary's, regenerated with an added f projector that was set by agreement with VASP."], "values": {"surface_energy_J_per_m2": 1.52, "work_function_eV": 3.18, "tensile_surface_stress_averaged_over_directions_N_per_m": 0.8, "outer_atoms_move_out_from_slab_middle_A": {"Pr": -0.27}}, "structure": {"cell": {"a": 4.138, "c": 9.866}, "sites": [["Pr", "2a", 0, 0, 0], ["Ni", "4d", 0, 0.5, 0.25], ["Ge", "4e", 0, 0, 0.3659]], "relaxed_in": "r²SCAN", "starting_structure": "a measured one from the Crystallography Open Database", "slab": {"atoms": 40, "thickness_A": 15.3, "surface_cell": {"a": 4.14, "b": 10.7, "gamma": 90.0}}}, "ground_state": {"method": "r²SCAN", "program": "our DFT code", "energy_above_hull_meV_per_atom": 0, "magnetic_order_without_4f_moments": "none"}, "notes_on_the_results": {"notes": ["Another cut of this face gives 1.54 J/m², as the mean of its two sides."]}, "run_times": {"this_property": ["The learned potential PET-OMat, first guess at the structure, which DFT may not use (5 atoms): 9 s on 4 vCPUs (AMD EPYC).", "The learned potential PET-OMat, screening and relaxations of candidate slabs, 3 runs (at most 112 atoms): from 27 s (1 face) to 2.2 min (12 faces) on 16 vCPUs, summing to 3.4 min.", "Our DFT code, r²SCAN relaxation in a fixed cell, 2 runs (cell with vacuum, 5 steps): 49 s (15 atoms, 81 k-points) and 3.2 min (30 atoms, 45 k-points) on 4 vCPUs (AMD EPYC).", "Our DFT code, r²SCAN relaxation in a fixed cell, 3 runs (cell with vacuum): from 33 s (20 atoms, 81 k-points, 4 steps) to 1.8 min (40 atoms, 36 k-points, 6 steps) on 16 vCPUs, summing to 3.0 min.", "Our DFT code, r²SCAN single point, 6 runs: from 25 s (10 atoms, 1,372 k-points) to 96 s (40 atoms, 84 k-points, cell with vacuum) on 16 vCPUs, summing to 5.7 min.", "Our DFT code, r²SCAN single point, 4 runs: from 20 s (5 atoms, 14×14×14 k-mesh) to 84 s (5 atoms, 2,548 k-points) on 4 vCPUs, summing to 3.9 min.", "Together these used 3.8 vCPU-hours.", "These runs were for 5 cuts of its faces together."]}}